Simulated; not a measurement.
{"formula": "Na2SnSiO4(CO3)", "space_group": "P2_1/m", "property": "Bader charges", "method": {"name": "r²SCAN, with Bader's analysis of the density", "program": "our DFT code", "known_error": "In our tests on over 100 crystals, our DFT code's and VASP's mean charges of an element differed by 0.01 e in the median, and by about 0.3 e at most, in perchlorates, where our DFT code's match a calculation with all the electrons."}, "notes": ["Sites are numbered by element in the order of the structure's list, and are given only where an element's atoms differ by 0.05 e or more.", "A Bader charge is not an oxidation state: in a salt it's usually smaller, and in an alloy it also counts how the atoms share the space.", "Our own script averages the atoms' charges, and gives any maximum of the density on a bond between two like atoms of a non-metal or metalloid to those atoms.", "The values leave out spin–orbit coupling.", "The remaining notes are on the crystal's structure and ground state.", "The gap in r²SCAN is typically 20 to 30% too narrow, by our tests."], "values": {"mean_charges_e": {"Na": 0.9, "Sn": 2.61, "Si": 3.32, "C": 2.35, "O": -1.44}, "charges_of_unlike_sites_e": {"O1": -1.3, "O2": -1.34, "O3": -1.53, "O4": -1.28, "O5": -1.55, "O6": -1.54}, "mean_basin_volumes_Å3": {"Na": 8.8, "Sn": 10.2, "Si": 2.8, "C": 3.5, "O": 16.9}}, "structure": {"cell": {"a": 5.246, "b": 6.63, "c": 9.069, "beta": 91.2}, "sites": [["Na", "4f", 0.2392, 0.0081, 0.2757], ["Sn", "2e", 0.2068, 0.25, 0.8597], ["Si", "2e", 0.7121, 0.25, 0.0753], ["C", "2e", 0.2754, 0.25, 0.5776], ["O", "2e", 0.049, 0.25, 0.6336], ["O", "2e", 0.3188, 0.25, 0.4437], ["O", "2e", 0.3987, 0.25, 0.0549], ["O", "2e", 0.4617, 0.25, 0.6789], ["O", "2e", 0.8333, 0.25, 0.9109], ["O", "4f", 0.1957, 0.5527, 0.8332]], "relaxed_in": "r²SCAN", "starting_structure": "a calculated one from the Materials Project"}, "ground_state": {"method": "r²SCAN", "program": "our DFT code", "energy_above_hull_meV_per_atom": 26, "magnetic_order": "none"}, "notes_on_the_results": {"notes": ["The basins leave out 3% of the cell, where the density is under 0.001 electrons per bohr³."]}, "run_times": {"this_property": ["Our DFT code, r²SCAN single point with Bader charges (24 atoms, 120 k-points): 17 s on 16 vCPUs (Intel Xeon)."]}}